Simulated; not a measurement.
{"formula": "Na2ZnSbH", "space_group": "P2_1/m", "property": "spin–orbit splittings at the band edges", "method": {"name": "r²SCAN with spin–orbit coupling", "program": "dft", "known_error": "In our tests on 11 semiconductors with no atom heavier than tellurium, r²SCAN's split-off energies were typically 5% under the measured ones (in Carrier and Wei, arXiv:cond-mat/0403409), while its gaps are usually too narrow, and its spin splittings have had only one test against measurement (Sakano et al., arXiv:1205.3005)."}, "notes": ["The bands, and so the gap, were made self-consistent with spin–orbit coupling, with no atom moved.", "The crystal has an inversion, which with time reversal keeps every level twofold, so no band's spins are split.", "Coordinates of k are in the reciprocal axes of the conventional cell.", "The remaining notes are on the crystal's structure and ground state.", "The gap in r²SCAN is typically 20 to 30% too narrow, by our tests.", "With spin–orbit coupling a gap in r²SCAN is usually too narrow, so it needn't be nearer the real one than the gap without."], "values": {"r²SCAN_gap_without_the_coupling_eV": 1.77, "r²SCAN_gap_with_the_coupling_eV": 1.61, "valence_top_at": "Γ", "conduction_bottom_at": "near k = (0.17, 0.48, −0.5)", "valence_spin_splitting_meV": 0, "valence_spin_splitting_coefficient_α_eV_Å": 0, "conduction_spin_splitting_meV": 0, "conduction_spin_splitting_coefficient_α_eV_Å": 0}, "structure": {"cell": {"a": 6.335, "b": 4.383, "c": 8.435, "beta": 108.91}, "sites": [["Na", "2e", 0.1888, 0.25, 0.406], ["Na", "2e", 0.2236, 0.25, 0.9516], ["Zn", "2e", 0.5771, 0.25, 0.7629], ["Sb", "2e", 0.6558, 0.25, 0.2928], ["H", "2e", 0.8484, 0.25, 0.842]], "relaxed_in": "r²SCAN", "starting_structure": "a calculated one from the Alexandria database"}, "ground_state": {"method": "r²SCAN", "program": "dft", "energy_above_hull_meV_per_atom": 20, "magnetic_order": "none"}, "notes_on_the_results": {"notes": ["Without the coupling, neither edge is a threefold level that lies clear of the other bands, so no split-off energy is given."]}, "run_times": {"this_property": ["r²SCAN+SOC single point with band energies (10 atoms, 50 k-points, with a search for the band edges over many further k-points): 5 s on 16 vCPUs (AMD EPYC)."]}}